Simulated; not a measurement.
{"formula": "Cs2Pt3US6", "space_group": "Fmmm", "property": "electric field gradients and quadrupole couplings", "method": {"name": "r²SCAN+rVV10", "program": "dft", "known_error": "In our tests on 74 crystals, none a known magnet or with a U, 83 quadrupole couplings lay typically 10% from the measured ones, but small ones can be far off, and in four salts with nearly degenerate d orbitals Fe's Mössbauer splittings were mostly 1.6 to 3 times too large."}, "notes": ["The gradients are for atoms at rest. Vzz is the tensor's principal value of largest size. A coupling is the size of eQVzz/h, for the isotope's tabulated quadrupole moment Q (Stone, IAEA, INDC(NDS)-0833, 2021). A site's number counts its element's sites in the structure's order.", "Spin–orbit coupling is left out, which can move the gradients at and beside Pt and U. In our tests it moved some heavy elements' by next to nothing, and Bi's in Bi₂Se₃ by over half.", "The gradients are those of the magnetic state, whose order, uneven filling of the orbitals or slight distortion can give a site a gradient or an asymmetry that the structure's symmetry forbids. Where it makes a site's atoms differ, the largest is given. An NQR line leaves out the hyperfine field of that order, which would split it.", "The remaining notes are on the crystal's structure and ground state.", "A partly filled 5f shell has several states in r²SCAN, and a calculation can end in one that is up to 0.1 eV per atom above the lowest, with another gap and another ranking of the magnetic orders.", "The ground state's moments on uranium are the spins alone, without the orbital moments that spin–orbit coupling brings. The real moments on uranium, and their order, may be quite different, or they may vanish.", "r²SCAN puts the filled 5f levels of uranium too high and the empty ones too low, so the real gap may be much wider than r²SCAN's.", "r²SCAN+rVV10 can choose the wrong magnetic order, or give one to a crystal that really has none."], "caution": "Some of these results are doubtful; see the notes after them.", "structure": {"cell": {"a": 9.792, "b": 14.949, "c": 17.028}, "sites": [["Cs", "8f", 0.25, 0.25, 0.25], ["Cs", "8h", 0, 0.1965, 0], ["Pt", "8g", 0.3287, 0, 0], ["Pt", "16n", 0.1641, 0, 0.1604], ["U", "8i", 0, 0, 0.3327], ["S", "16m", 0, 0.1058, 0.1996], ["S", "32p", 0.1927, 0.1073, 0.4002]], "relaxed_in": "r²SCAN+rVV10", "starting_structure": "a measured one from the Crystallography Open Database"}, "values": {"sites": {"Cs1": {"Vzz_1e21_V_per_m2": 2.1, "asymmetry": 0.79, "isotope": "133Cs", "quadrupole_coupling_size_MHz": 0.174, "highest_NQR_line_MHz": 0.035}, "Cs2": {"Vzz_1e21_V_per_m2": 3.64, "asymmetry": 0.19, "isotope": "133Cs", "quadrupole_coupling_size_MHz": 0.302, "highest_NQR_line_MHz": 0.064}, "Pt1": {"Vzz_1e21_V_per_m2": null}, "Pt2": {"Vzz_1e21_V_per_m2": null}, "U": {"Vzz_1e21_V_per_m2": null}, "S1": {"Vzz_1e21_V_per_m2": -11.6, "asymmetry": 0.28, "Vzz_axis": "at 83° to its shortest bond (to Pt)", "isotope": "33S", "quadrupole_coupling_size_MHz": 19.5, "highest_NQR_line_MHz": 9.86}, "S2": {"Vzz_1e21_V_per_m2": -11.9, "asymmetry": 0.24, "Vzz_axis": "at 82° to its shortest bond (to Pt)", "isotope": "33S", "quadrupole_coupling_size_MHz": 20.0, "highest_NQR_line_MHz": 10.1}}}, "ground_state": {"method": "r²SCAN+rVV10", "program": "dft", "energy_above_hull_meV_per_atom": 0, "magnetic_order": "ferromagnetic", "kind_of_order_is_decided_in_this_method": false}, "notes_on_the_results": {"notes": ["In 10²¹ V/m², Vzz comes out as +9.01 (asymmetry 0.67) at Pt1 and +9.13 (asymmetry 0.73) at Pt2. That isn't given as a value, since it's what is left of large parts that cancel, on which our codes have disagreed.", "In 10²¹ V/m², Vzz comes out as +5.0 (asymmetry 0.20) at U. That isn't given as a value, since the f shell may be partly filled, and this calculation can't be relied on for which of its orbitals are filled.", "By Löwdin's projections, S1's p orbital along the axis of Vzz holds 1.65 electrons, and the two across it 1.42 each on average; S2's p orbital along the axis of Vzz holds 1.64 electrons, and the two across it 1.43 each on average. These counts move charge from anions to cations, so they compare only between sites with like neighbours, and to about 0.03 electron. In our tests such counts followed large changes of a gradient, but not always those of about 10%.", "The remaining notes are on the crystal's structure and ground state.", "The magnetic order is undecided, since the lowest states are too close to rank with confidence.", "The gap depends on the order: in r²SCAN+rVV10 and on the same k-points, another state, with opposed spins and no net moment, has a gap that is 0.18 eV wider."]}, "run_times": {"this_property": ["r²SCAN+rVV10 single point with electric field gradients (24 atoms, 72 k-points, spin-polarised): 1.8 min on 16 vCPUs (AMD EPYC).", "r²SCAN+rVV10 single point (24 atoms, 72 k-points, spin-polarised): 1.9 min on 16 vCPUs (AMD EPYC).", "Together these used 59 vCPU-minutes."]}}